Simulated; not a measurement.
{"formula": "MgTa2O6", "space_group": "P4_2/mnm", "property": "the electronic and static permittivities, Born charges and optical vibrations at Γ", "method": {"name": "the dielectric response, starting from the crystal as relaxed in HSEsol", "program": "our DFT code", "run_in": "HSEsol", "by_quantity": ["birefringence: HSEsol, of the electrons alone, at long wavelengths; in size", "refractive index: HSEsol, of the electrons alone, at long wavelengths"], "in_general": "Perturbation theory gives the electronic permittivity and, except in most magnets, the Born charges. Where it can't take the ground state's functional, another stands in. Harmonic vibrations give the ions' part. Against measurements, r²SCAN's electronic permittivity was typically 5% off (HSE06's 2%), at worst 31% high or 66% low, and the top frequency 3%. Across 120 crystals, r²SCAN's static permittivity was typically 4% off below 20, and 21% above. Our DFT code gives the electrons' response and force constants. A repeat uses VASP. Our own scripts take slopes where runs give only forces or Berry phases, impose symmetry and sum rules, find the modes, and apply Gonze and Lee's formulas.", "caveats": ["Our DFT code calculated the response to a field and the vibrations at Γ by perturbation theory in HSEsol, for the relaxed crystal. The force constants come from a coarser k-mesh than usual, and are corrected by the change that r²SCAN shows between the two. The field's k-mesh was a little too coarse. So the response is corrected by two thirds of the change that r²SCAN shows from that mesh to a converged one, since HSE06's electronic permittivity changed by about that share in our tests.", "Those differ slightly, which adds to the error of any difference between the runs, and can by itself fail a check."]}, "structure": {"cell": {"a": 4.692, "c": 9.138}, "sites": [["Mg", "2a", 0, 0, 0], ["Ta", "4e", 0, 0, 0.3322], ["O", "4f", 0.311, 0.311, 0], ["O", "8j", 0.2976, 0.2976, 0.3242]], "relaxed_in": "HSEsol", "starting_structure": "a measured one from the Crystallography Open Database"}, "values": {"electronic_permittivity": 4.4, "static_permittivity": 28.7, "refractive_index": 2.098, "birefringence": 0.091, "lowest_optical_vibration_at_Γ_in_cm⁻¹": 35, "highest_vibration_at_Γ_without_the_longitudinal_shift_in_cm⁻¹": 918, "highest_vibration_at_Γ_with_the_longitudinal_shift_in_cm⁻¹": 918}, "notes_on_the_results": {"notes": ["Our DFT code calculated the response to a field and the vibrations at Γ by perturbation theory in HSEsol, for the relaxed crystal. The force constants come from a coarser k-mesh than usual, and are corrected by the change that r²SCAN shows between the two. The field's k-mesh was a little too coarse. So the response is corrected by two thirds of the change that r²SCAN shows from that mesh to a converged one, since HSE06's electronic permittivity changed by about that share in our tests. Uncorrected, its mean is 4.38.", "Electronic permittivity ε∞, with the ions held: 4.27 in the plane of a and b and 4.66 along c, with a mean of 4.40. Well below the gap and above the vibrations, the mean gives a refractive index of 2.098, and the birefringence is 0.091, with the higher index for a field along c.", "Born charges in e, as means over directions: Mg +2.34 (principal values +2.06, +2.46 and +2.51), Ta +7.04 (principal values +6.03, +7.46 and +7.62), O1 −2.57 (principal values −4.02, −2.42 and −1.27), O2 −2.82 (principal values −5.21, −1.89 and −1.35).", "Static permittivity, with the ions free and the cell held: 28.6 in the plane of a and b and 28.9 along c, with a mean of 28.7. Of the 24.3 that the ions add to the mean, 12.3 comes from the vibration at 219 cm⁻¹ (kinetic energy 76% O and 22% Ta), 7.55 from that at 293 cm⁻¹ (79% O and 21% Ta) and 1.97 from that at 535 cm⁻¹ (92% O). The polar vibrations' mean frequency, weighted by what each adds and taken over inverse squares, is 256 cm⁻¹.", "Optical vibrations at Γ, without the longitudinal shift, run from 35 to 918 cm⁻¹, and number 51. The lowest one's kinetic energy is 99% Ta, and the highest one's 98% O. With the field that a long polar wave brings, the polar vibrations reach 911 cm⁻¹ at most, so the highest frequency is still the 918 of one that isn't polar."]}, "run_times": {"this_calculation": ["Our DFT code, HSEsol DFPT Γ-point phonons with their ground state (18 atoms, 18 k-points): 11 min on 16 vCPUs (AMD EPYC).", "Our DFT code, r²SCAN DFPT Γ-point phonons with their ground state (18 atoms, 18 k-points): 23 s on 4 vCPUs (AMD EPYC).", "Our DFT code, r²SCAN DFPT Γ-point phonons with their ground state (18 atoms, 75 k-points): 15 s on 16 vCPUs (AMD EPYC).", "Our DFT code, HSEsol single point (18 atoms, 18 k-points): 14 s on 16 vCPUs (AMD EPYC).", "Our DFT code, HSEsol DFPT permittivity and Born charges with their ground state (18 atoms, 18 k-points): 3.4 min on 16 vCPUs (AMD EPYC).", "Our DFT code, r²SCAN DFPT permittivity and Born charges with their ground state (18 atoms, 18 k-points): 27 s on 4 vCPUs (AMD EPYC).", "Our DFT code, r²SCAN DFPT permittivity and Born charges with their ground state (18 atoms, 75 k-points, 75-point k-mesh for the density and further k-points of its own for the field's response): 29 s on 16 vCPUs (Intel Xeon).", "Together these used 4.1 vCPU-hours."]}}